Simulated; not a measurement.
{"formula": "Ca2MgNi4Sb3", "space_group": "P-4m2", "property": "plasma frequency and Fermi velocity", "method": {"name": "r²SCAN", "program": "The DFT code and BoltzTraP2 26.3.1", "known_error": "In our tests on 28 metals, its plasma frequencies missed the measured ones by 13% in the median and were mostly too high, most of all in the magnets Fe and FeSn, at 1.7 and 2.6 times the measured."}, "notes": ["BoltzTraP2 interpolated the bands from 680 irreducible k-points. The sums over the Fermi surface are at 300 K, without spin–orbit coupling. The plasma frequency is Drude's, unscreened. All electrons are taken to have one mean free path λ, which isn't calculated. Correlations that make electrons heavier are left out."], "values": {"plasma_frequency_eV": 3.96, "rms_fermi_velocity_1e5_m_per_s": 4.7, "resistivity_times_mean_free_path_1e-16_ohm_m2": 15.5, "lowest_plasma_frequency_eV": 3.64, "highest_plasma_frequency_eV": 4.1, "resistivity_times_mean_free_path_along_best_axis_1e-16_ohm_m2": 14.0, "resistivity_times_mean_free_path_along_worst_axis_1e-16_ohm_m2": 19.4}, "structure": {"cell": {"a": 4.295, "c": 10.356}, "sites": [["Ca", "2g", 0, 0.5, 0.26], ["Mg", "1a", 0, 0, 0], ["Ni", "1c", 0.5, 0.5, 0.5], ["Ni", "1d", 0, 0, 0.5], ["Ni", "2g", 0, 0.5, 0.8669], ["Sb", "1b", 0.5, 0.5, 0], ["Sb", "2g", 0, 0.5, 0.6298]], "relaxed_in": "r²SCAN", "starting_structure": "a calculated one from the Alexandria database"}, "ground_state": {"method": "r²SCAN", "program": "dft", "energy_above_hull_meV_per_atom": 52, "magnetic_order": "none"}, "notes_on_the_results": {"notes": ["The plasma frequency is 4.10 eV in the ab plane and 3.64 along c, with a root mean square of 3.96. On their own k-mesh, these sums have 0.52 states per eV and atom at the Fermi level.", "The resistivity times λ is 14.0 × 10⁻¹⁶ Ω m² in the ab plane and 19.4 along c, with a harmonic mean of 15.5."]}, "run_times": {"this_property": ["r²SCAN single point with band energies (10 atoms, 256 k-points, bands at 50 k-points): 32 s on 4 vCPUs (AMD EPYC).", "r²SCAN single point with band energies, 6 runs (10 atoms, 256 k-points): from 17 s (bands at 126 k-points) to 41 s (bands at 320 k-points) on 16 vCPUs (AMD EPYC), summing to 3.0 min.", "BoltzTraP2, band interpolation and Boltzmann transport, 4 runs (10 atoms, 7 bands): from 3 s (50 irreducible k-points) to 6 s (680 irreducible k-points) on 4 vCPUs (Intel Xeon), summing to 17 s.", "Together these used 52 vCPU-minutes."]}}